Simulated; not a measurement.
{"formula": "AgCuIn2S4", "space_group": "I-4", "property": "Raman spectrum", "method": {"name": "harmonic modes at Γ, from force constants, Born charges and Raman tensors by perturbation theory in r²SCAN, with Placzek's formula for a powder's areas at 532 nm and 300 K, off resonance", "program": "The DFT code, with our own scripts for the modes, their symmetries and their areas", "known_error": "In our tests on 40 insulators, half of 110 measured Raman lines were met within 1.4%, and nine in ten within 7%."}, "notes": ["Strongest means of largest area. Widths aren't calculated, and a narrow line may stand taller.", "Stability away from Γ wasn't calculated.", "The remaining notes are on the crystal's structure and ground state.", "r²SCAN puts Cu's and Ag's filled d levels too high, so such a compound's gap is typically 0.6 to 1.1 eV too narrow, and can close."], "caution": "Some of these results are doubtful; see the notes after them.", "values": {"lines_allowed_by_symmetry": 15, "strongest_line_cm-1": null, "strongest_line_percent_of_area": null, "strongest_line_efficiency_1e-9_per_cm_per_sr": null, "total_efficiency_1e-9_per_cm_per_sr": null, "lines": [{"frequency_cm-1": 48, "symmetry": "E", "area_percent_of_strongest": null, "kinetic_energy_and_motion": "Ag 55%, Cu 18%"}, {"frequency_cm-1": 61, "symmetry": "B", "area_percent_of_strongest": null, "kinetic_energy_and_motion": "Ag 59%, In 32%"}, {"frequency_cm-1": 129, "symmetry": "E", "area_percent_of_strongest": null, "kinetic_energy_and_motion": "Cu 41%, In 36%, Ag 16%"}, {"frequency_cm-1": 149, "symmetry": "B", "area_percent_of_strongest": null, "kinetic_energy_and_motion": "In 61%, Cu 24%"}, {"frequency_cm-1": 217, "symmetry": "B", "area_percent_of_strongest": null, "kinetic_energy_and_motion": "S 78%; stretches Cu–S"}, {"frequency_cm-1": 226, "symmetry": "E", "area_percent_of_strongest": null, "kinetic_energy_and_motion": "S 80%"}, {"frequency_cm-1": 255, "symmetry": "A", "area_percent_of_strongest": null, "kinetic_energy_and_motion": "S 100%"}, {"frequency_cm-1": 282, "symmetry": "A", "area_percent_of_strongest": null, "kinetic_energy_and_motion": "S 100%"}, {"frequency_cm-1": 302, "symmetry": "B", "area_percent_of_strongest": null, "kinetic_energy_and_motion": "S 88%"}, {"frequency_cm-1": 319, "symmetry": "B", "area_percent_of_strongest": null, "kinetic_energy_and_motion": "S 86%"}], "other_lines_cm-1": [80, 82, 280, 312, 317], "optical_modes_by_where_symmetry_allows_them": {"Raman": "3A", "Raman and infrared": "6B + 6E"}, "mean_electronic_permittivity": 8.18}, "structure": {"cell": {"a": 5.67, "c": 11.361}, "sites": [["Ag", "2a", 0, 0, 0], ["Cu", "2c", 0, 0.5, 0.25], ["In", "2b", 0, 0, 0.5], ["In", "2d", 0, 0.5, 0.75], ["S", "8g", 0.2318, 0.2588, 0.3668]], "relaxed_in": "r²SCAN", "starting_structure": "a calculated one from the Materials Project"}, "ground_state": {"method": "r²SCAN", "program": "dft", "energy_above_hull_meV_per_atom": 6, "magnetic_order": "none"}, "notes_on_the_results": {"notes": ["Of the 15 lines, 10 are described in full.", "In r²SCAN the least direct gap is only 0.44 eV, which is too small for us to rely on a response of third order. So the lines' areas are unsettled, and nothing that rests on them counts as a value.", "Its lines under 50 cm⁻¹ aren't counted among the strongest, in the shares or in the efficiencies. They lie close to the laser's own line, and their areas go nearly as the inverse square of an unsure frequency. As calculated, and in percent of the strongest line above 50 cm⁻¹, the area is 3 at 48 cm⁻¹.", "By the unsettled areas, the line of largest area above 50 cm⁻¹, at 282 cm⁻¹ and of symmetry A, has an efficiency of 31749 × 10⁻⁹ per cm and steradian, and 65% of the area of all the transverse lines above 50 cm⁻¹. Together, they have 49033 in the same unit.", "With a least direct gap of only 0.44 eV in r²SCAN, the Raman strengths are rough, and in our test a gap of 1.2 eV gave ZnO the wrong strongest line. They grow fast as a gap narrows, so any error in the gap shows in them, and a laser of 2.33 eV that is near the real gap, or above it, gives other strengths, by resonance.", "Polar modes are given at their transverse frequencies, with only the Raman area that is scattered near those. Their longitudinal and oblique waves scatter at other frequencies, up to 340 cm⁻¹, and are left out of the lines, the total and the shares."]}, "run_times": {"this_property": ["r²SCAN DFPT Γ-point phonons, permittivity and Born charges with their ground state (8 atoms, 200 k-points, 3,520-point k-mesh for the field's response in a reduced basis): 26 min on 32 vCPUs (Intel Xeon).", "r²SCAN DFPT Raman tensors and χ⁽²⁾ with their ground state (8 atoms, 4×4×4 k-mesh, 1,200-point k-mesh for the field's response in a reduced basis): 57 min on 16 vCPUs (AMD EPYC).", "Together these used 29 vCPU-hours."]}}